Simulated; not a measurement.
{"formula": "K2PbSeS", "space_group": "P2_1/m", "property": "relaxed structure and formation energy", "method": {"name": "r²SCAN+rVV10", "program": "dft"}, "notes": ["A learned potential took the relaxation's first steps, and DFT finished it. No distortion of lower symmetry was looked for, except any that an order of spins or orbitals brings, so the crystal may be unstable against one.", "The values with spin–orbit coupling rest on a further run, with no atom moved. All the others leave it out. In our tests on four compounds of Pb, formation energies lay 0.12 eV per atom below measured enthalpies on average without the coupling, and 0.03 below with it.", "The hull is built from a list of measured and predicted phases of these elements, in the same method. Most of those were relaxed by a learned potential and then loosely by DFT, which in a few left the potential's cell as it was.", "Without spin–orbit coupling, which lowers free atoms of Tl, Pb, Bi and Po, the cohesive energy is too high.", "A label such as K1 counts that element's sites, in the structure's order.", "The formation energy is relative to bcc K, fcc Pb, trigonal Se and orthorhombic S₈.", "Our list of phases has no other structure of this formula, so none was compared.", "With spin–orbit coupling a gap in r²SCAN+rVV10 is usually too narrow, so it needn't be nearer the real one than the gap without."], "caution": "Some of these results are doubtful; see the notes after them.", "structure": {"cell": {"a": 8.98, "b": 4.32, "c": 9.358, "beta": 102.68}, "sites": [["K", "2e", 0.1364, 0.25, 0.3932], ["K", "2e", 0.2935, 0.25, 0.9024], ["Pb", "2e", 0.5079, 0.25, 0.3603], ["Se", "2e", 0.6398, 0.25, 0.821], ["S", "2e", 0.7885, 0.25, 0.3453]], "relaxed_in": "r²SCAN+rVV10", "before_relaxation": {"source": "a calculated one from the Alexandria database", "space_group": "P2_1/m", "cell": {"a": 9.176, "b": 4.396, "c": 9.576, "beta": 103.7}, "sites": [["K", "2e", 0.1364, 0.25, 0.4017], ["K", "2e", 0.296, 0.25, 0.9006], ["Pb", "2e", 0.5099, 0.25, 0.3579], ["Se", "2e", 0.6377, 0.25, 0.8203], ["S", "2e", 0.7887, 0.25, 0.3437]]}}, "values": {"formation_energy_eV_per_atom": -1.044, "energy_above_hull_meV_per_atom": 37, "cohesive_energy_eV_per_atom": 3.19, "band_gap_eV": 1.45, "gap_is_direct": false, "least_direct_gap_eV": 1.66, "density_g_per_cm3": 3.72, "volume_Å3_per_atom": 35.41, "magnetic_order": "none", "formation_energy_with_spin_orbit_eV_per_atom": -1.019, "band_gap_with_spin_orbit_eV": 1.3, "least_direct_gap_with_spin_orbit_eV": 1.5, "dimensions_of_bonding": 3, "is_polar": false, "nearest_neighbours_Å": {"Pb–S": 2.55, "Pb–Se": 2.88, "K–S": 3.06}, "neighbours": {"K1": "3 S (1 at 3.06 and 2 at 3.22 Å), 1 Pb at 3.42 Å and 2 Se at 3.81 Å", "K2": "2 S at 3.14 Å and 3 Se (2 at 3.32 and 1 at 3.36 Å) [KS₂Se₃ square pyramid]", "Pb": "1 S at 2.55 Å and 2 Se at 2.88 Å [PbSSe₂ trigonal pyramid]", "Se": "2 Pb at 2.88 Å (97° apart) and 5 K (2 at 3.32, 1 at 3.36 and 2 at 3.81 Å)", "S": "1 Pb at 2.55 Å and 5 K (1 at 3.06, 2 at 3.14 and 2 at 3.22 Å)"}, "shortest_distances_of_other_pairs_Å": {"Pb–Pb": 3.42}, "lowest_mixture_of_other_formulas": [{"formula": "K2Pb2S3", "space_group": "Fdd2", "share_of_atoms": 0.467, "formation_energy_eV_per_atom": -0.993, "structure_is_from": "our own calculations"}, {"formula": "K2Se", "space_group": "Fm-3m", "share_of_atoms": 0.3, "formation_energy_eV_per_atom": -1.292, "structure_is_from": "the Materials Project"}, {"formula": "K2Pb2Se3", "space_group": "Fdd2", "share_of_atoms": 0.233, "formation_energy_eV_per_atom": -0.986, "structure_is_from": "our own calculations"}], "energy_above_that_mixture_meV_per_atom": 37}, "notes_on_the_results": {"notes": ["Through its 2 Se and 1 S, Pb shares corners with 2 Pb (Pb–Se–Pb 97°). That count leaves out K.", "No moments survive from a start with parallel spins.", "The band gap is indirect, from a point near k = (0.48, 0.12, 0.03) to a point near k = (0.2, 0, −0.31). The least direct gap lies at Γ. Here k is in the reciprocal axes of the conventional cell.", "Spin–orbit coupling narrows the gap in r²SCAN+rVV10 little, if at all. In our tests on such compounds of Pb, Bi or Po, that gap was typically 20 to 30% narrower than HSE06's, which may itself be too wide."], "on_the_method": {"known_error": "On compounds with a large volume per atom in our tests, it missed measured formation enthalpies by 0.06 eV per atom and volumes by 1.7% on average. Its competing phases and elements may have used any of our builds. Put on one zero, their energies agreed within 0.13 meV per atom in nine of ten, but about one magnetic run in fifty ended in another state."}}, "run_times": {"relaxation_and_ground_state": ["The learned potential PET-MAD, first guess at the structure, which DFT may not use (10 atoms): 16 s on 4 vCPUs (AMD EPYC).", "r²SCAN+rVV10 single point, 2 runs (10 atoms, 24 k-points): 5 s and 34 s (spin-polarised) on 4 vCPUs.", "r²SCAN+rVV10 relaxation, 2 runs (10 atoms): 10 s (120 k-points, 2 steps) and 14 s (24 k-points, 8 steps) on 16 vCPUs (Intel Xeon).", "r²SCAN+rVV10 single point with band energies, 2 runs (10 atoms, 24 k-points): 6 s (bands at 86 k-points) and 9 s (bands at 41 k-points) on 16 vCPUs.", "r²SCAN+rVV10 single point with band energies (10 atoms, 24 k-points, bands at 26 k-points): 26 s on 4 vCPUs (Intel Xeon).", "r²SCAN+rVV10+SOC single point with band energies, 2 runs (10 atoms, 24 k-points): 10 s (bands at 13 k-points) and 19 s (with a search for the band edges over many further k-points) on 16 vCPUs (Intel Xeon).", "Together these used 24 vCPU-minutes."]}}